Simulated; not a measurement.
{"formula": "Sr10Fe5WMo4O30", "space_group": "P-1", "property": "effective masses", "method": {"name": "r²SCAN+U without spin–orbit coupling or phonons, as the bare bands' conductivity masses, averaged over each edge's carriers at 300 K", "program": "The DFT code and BoltzTraP2 26.3.1"}, "notes": ["A carrier's mass is the harmonic mean over directions.", "The distance to the next band is the least at one k-point, among the states within 0.1 eV of the edge.", "Spin–orbit coupling on its heavy atoms can change the masses markedly.", "The moments are held in their order, which a real crystal may have lost at 300 K. Another order, even of nearly the same energy, can halve or double a heavy mass.", "Values are capped at 50 mₑ. A heavier mass is only rough, and the interpolation's noise can make it far too light.", "The calculated cell is nearly 10 copies of a smaller one. That folds the bands, so the next band can be the same one, brought from another wavevector.", "These masses can depend strongly on the U, and with the same U two codes differed by a quarter in one of our tests. Real carriers in such a crystal may hop as small polarons, which are left out.", "The remaining notes are on the crystal's structure and ground state.", "The crystal's structure is within 0.1 Å of space group C2/m.", "The gap in r²SCAN+U may be too narrow, but a U on Mo or W can also open a gap in a crystal that is really a metal.", "r²SCAN+U can choose the wrong magnetic order, or give one to a crystal that really has none."], "caution": "Some of these results are doubtful; see the notes after them.", "structure": {"cell": {"a": 5.556, "b": 8.025, "c": 14.714, "alpha": 105.81, "beta": 100.77, "gamma": 89.93}, "sites": [["Sr", "2i", 0.0939, 0.348, 0.2021], ["Sr", "2i", 0.0947, 0.8546, 0.2025], ["Sr", "2i", 0.3038, 0.5507, 0.5999], ["Sr", "2i", 0.3046, 0.0493, 0.6004], ["Sr", "2i", 0.4996, 0.7543, 0.9998], ["Fe", "1a", 0, 0, 0], ["Fe", "2i", 0.205, 0.2008, 0.4013], ["Fe", "2i", 0.4006, 0.399, 0.7982], ["W", "1c", 0, 0.5, 0], ["Mo", "2i", 0.195, 0.6999, 0.3998], ["Mo", "2i", 0.4052, 0.9001, 0.8004], ["O", "2i", 0.0504, 0.7579, 0.5104], ["O", "2i", 0.0003, 0.7355, 0.9977], ["O", "2i", 0.0907, 0.8562, 0.7146], ["O", "2i", 0.1356, 0.3439, 0.6853], ["O", "2i", 0.1909, 0.4522, 0.4019], ["O", "2i", 0.1483, 0.4405, 0.8881], ["O", "2i", 0.2463, 0.9596, 0.9131], ["O", "2i", 0.1924, 0.9483, 0.3986], ["O", "2i", 0.3216, 0.5423, 0.0815], ["O", "2i", 0.2825, 0.0595, 0.1208], ["O", "2i", 0.404, 0.6508, 0.8028], ["O", "2i", 0.3404, 0.6413, 0.2875], ["O", "2i", 0.4366, 0.1607, 0.3151], ["O", "2i", 0.4063, 0.1499, 0.799], ["O", "2i", 0.4707, 0.258, 0.5184]], "relaxed_in": "r²SCAN+U (U = 2.5 eV on Fe, 3 eV on W and 2.7 eV on Mo)", "starting_structure": "a calculated one from the Materials Project"}, "values": {"electron_mass_mₑ": 1.7, "electron_masses_by_direction_mₑ": {"along a": 0.58, "normal to the ab plane": "over 50", "along b": "over 50"}, "electron_density_of_states_mass_mₑ": 3.6, "effective_density_of_conduction_states_at_300_K_per_cm3": 1.7e+20, "distance_to_the_next_conduction_band_of_its_spin_eV": 0.05, "hole_mass_mₑ": 4.4, "hole_masses_by_direction_mₑ": {"along b": 1.5, "along a": "over 50", "normal to the ab plane": "over 50"}, "hole_density_of_states_mass_mₑ": 4.4, "effective_density_of_valence_states_at_300_K_per_cm3": 2.4e+20, "distance_to_the_next_valence_band_of_its_spin_eV": 0.27}, "ground_state": {"method": "r²SCAN+U", "program": "dft", "energy_above_hull_meV_per_atom": 1, "magnetic_order": "antiferromagnetic"}, "notes_on_the_results": {"notes": ["Electrons: 0.58 mₑ along a, 3300 normal to the ab plane and 25000 along b, with a harmonic mean of 1.75. Their density-of-states mass, with all bands and valleys, is 3.61 mₑ. At the edge's own wavevector, the next band of its spin lies 0.06 eV higher. Among the states within 0.1 eV of the edge, that vertical distance falls to about 0.05 eV.", "Holes: 1.50 mₑ along b, 130 along a and over 100000 normal to the ab plane, with a harmonic mean of 4.44. Their density-of-states mass, with all bands and valleys, is 4.44 mₑ. At the edge's own wavevector, the next band of its spin lies 0.30 eV lower. Among the states within 0.1 eV of the edge, that vertical distance falls to about 0.27 eV.", "The real crystal may be a metal, without these band edges."], "on_the_method": {"known_error": "We have no test on magnets or on bands as narrow as its holes', whose masses depend strongly on the functional and the U, and whose real carriers often hop as small polarons."}}, "run_times": {"this_property": ["r²SCAN+U single point with band energies, 10 runs (100 atoms, 40 k-points, spin-polarised): from 3.2 min (bands at 1 k-point) to 17 min (bands at 160 k-points) on 16 vCPUs, summing to 1.7 h.", "BoltzTraP2, band interpolation and Boltzmann transport (100 atoms, 24 bands, 462 irreducible k-points): 5 s on 4 vCPUs (Intel Xeon).", "Together these used 27 vCPU-hours."]}}